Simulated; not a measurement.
{"formula": "La2O3", "space_group": "P-3m1", "property": "relaxed structure and formation energy", "method": {"name": "r²SCAN", "program": "dft", "known_error": "On oxides and halides in our tests, it missed measured formation enthalpies by 0.07 eV per atom and volumes by 1% on average. Its competing phases and elements may have used one too. Put on one zero, their energies agreed within 0.13 meV per atom in nine of ten, but about one magnetic run in fifty ended in another state."}, "notes": ["A learned potential took the relaxation's first steps, and DFT finished it. No distortion of lower symmetry was looked for, except any that an order of spins or orbitals brings, so the crystal may be unstable against one.", "The hull is built from a list of measured and predicted phases of these elements, in the same method. Most of those were relaxed by a learned potential and then loosely by DFT, which in a few left the potential's cell as it was.", "A label such as O1 counts that element's sites, in the structure's order.", "The formation energy is relative to double hcp La and O₂ molecules.", "The gap in r²SCAN is typically 20 to 30% too narrow, by our tests."], "structure": {"cell": {"a": 3.935, "c": 6.126}, "sites": [["La", "2d", "1/3", "2/3", 0.2461], ["O", "1a", 0, 0, 0], ["O", "2d", "1/3", "2/3", 0.6461]], "relaxed_in": "r²SCAN", "before_relaxation": {"source": "a calculated one from the Materials Project", "space_group": "P-3m1", "cell": {"a": 3.931, "c": 6.112}, "sites": [["La", "2d", "1/3", "2/3", 0.2462], ["O", "1a", 0, 0, 0], ["O", "2d", "1/3", "2/3", 0.6459]]}}, "values": {"formation_energy_eV_per_atom": -3.683, "energy_above_hull_meV_per_atom": 0, "cohesive_energy_eV_per_atom": 6.96, "band_gap_eV": 4.23, "gap_is_direct": false, "least_direct_gap_eV": 4.35, "density_g_per_cm3": 6.58, "volume_Å3_per_atom": 16.43, "magnetic_order": "none", "dimensions_of_bonding": 3, "is_polar": false, "nearest_neighbours_Å": {"La–O": 2.37}, "neighbours": {"La": "7 O (3 at 2.37, 1 at 2.45 and 3 at 2.73 Å)", "O1": "6 La at 2.73 Å", "O2": "4 La (3 at 2.37 and 1 at 2.45 Å)"}, "shortest_distances_of_other_pairs_Å": {"La–La": 3.78}, "lowest_mixture_of_other_formulas": [{"formula": "La7O12", "space_group": "R-3", "share_of_atoms": 0.76, "formation_energy_eV_per_atom": -3.291, "structure_is_by_analogy": true}, {"formula": "LaO", "space_group": "Fm-3m", "share_of_atoms": 0.24, "formation_energy_eV_per_atom": -3.056, "structure_is_from": "the Materials Project"}], "energy_above_that_mixture_meV_per_atom": -448}, "measured": ["The measured enthalpy of formation is −3.714 eV per atom, at 298 K, by combustion and solution calorimetry, taken here to be of the form with space group P-3m1 (assessed by Konings et al., Journal of Physical and Chemical Reference Data, 2014).", "The measured cohesive energy is 7.03 eV per atom, with the zero-point motion left in, extrapolated to 0 K, from enthalpies of formation and atomisation (assessed by Santana et al., arXiv:1608.06321, 2016).", "The measured band gap is 5.5 eV, at an unstated temperature, by optical measurements, taken here to be of the form with space group P-3m1 (quoted by Gillen et al., arXiv:1208.0503, 2012).", "The measured bulk modulus is 113 GPa (quoted by Ibáñez et al., arXiv:2005.12956, 2020).", "Another published value of the bulk modulus is 102 ± 5 GPa, fitted with a pressure derivative of 9.8, by high-pressure x-ray diffraction, on a powder (Irshad et al., Journal of Alloys and Compounds, 2020).", "The measured heat capacity is 21.76 J/(K·mol of atoms), at 298 K (quoted by the CRC Handbook of Chemistry and Physics, 2000).", "The measured standard entropy is 25.46 J/(K·mol of atoms), at 298 K, by adiabatic calorimetry (quoted by Zhang, thesis, 2016).", "The measured static permittivity is about 27, by electrical measurements, on a film (Scarel et al., Applied Physics Letters, 2007).", "The measured quadrupole coupling of its La atoms is 59 MHz, for ¹³⁹La, by nuclear magnetic resonance, on a powder (Spencer Noakes, thesis, 2013).", "A measured enthalpy of formation is usually for about 298 K, and from the elements in their standard states. It includes zero-point motion and the heat that the compound and its elements take up from 0 K, which a calculated formation energy leaves out.", "A measured cohesive energy includes spin–orbit coupling, which usually lowers it, and which matters only with heavier elements. Zero-point motion, which a calculated one leaves out, lowers it too, unless that has been taken out.", "A measured gap includes the effects of vibrations and of spin–orbit coupling, which usually narrow it, and an optical one is lower again by the exciton's binding. Where the gap is indirect, a value that isn't said to be direct or indirect may be the lowest direct gap.", "Measured: band gap 5.5 eV (optical edge).", "Measured: band gap 6.0 eV (approximate).", "Measured: band gap 6.0 eV.", "Measured: cohesive energy 6.98 eV per atom (atomization enthalpy at 298 K, from measured heats, thermochemical cycle).", "Measured: cohesive energy 7.0141 eV per atom (0 K).", "Measured: density 6.51 g/cm³ (approximate).", "Measured: density 6.51 g/cm³ (theoretical full density).", "Measured: formation enthalpy -428.7 kcal/mol (hexagonal, 298.15 K).", "Measured: formation enthalpy -1790 kJ/mol (298 K).", "Measured on La2O3 (C-form, Ia-3): optical gap 5.6 eV (film, onset of strong absorption, UV absorption edge).", "Measured on La2O3 (Ia-3): volume 18.62 Å³/atom (diffraction)."], "notes_on_the_results": {"notes": ["Through its 7 O, La shares edges with 12 La, and corners with 3 La.", "Another structure of this formula, a measured one (COD 1537842) in space group Ia-3, lies 2 meV per atom above the crystal, which counts as a tie, and its volume is about 12% larger.", "The relaxed crystal is itself among the listed phases, one from the Materials Project, and the Materials Project or the COD lists a sample in its space group.", "No moments survive from a start with parallel spins.", "The band gap is indirect, from L to K. The least direct gap lies at K."]}, "run_times": {"relaxation_and_ground_state": ["r²SCAN single point, 2 runs (5 atoms): 4 s (144 k-points, spin-polarised) and 6 s (450 k-points) on 4 vCPUs (Intel Xeon).", "r²SCAN relaxation (5 atoms, 144 k-points, 6 steps): 5 s on 4 vCPUs (Intel Xeon 6975P-C).", "r²SCAN single point with band energies, 4 runs (5 atoms, 144 k-points): from 3 s (bands at 44 k-points) to 4 s (bands at 33 k-points) on 4 vCPUs, summing to 14 s.", "Together these used 1.9 vCPU-minutes."]}}